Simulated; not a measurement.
{"formula": "Sr2RuO4", "space_group": "I4/mmm", "property": "core-level shift in X-ray photoemission", "of": {"line": "Sr 3d", "reference": "strontium, in space group 225"}, "method": {"name": "r²SCAN without spin–orbit coupling, with a core electron lifted to the Fermi level on one atom in a supercell of 56 atoms, and the valence electrons relaxed (ΔSCF). Our own script subtracts the reference crystal's result", "program": "VASP 6.6.1", "known_error": "Our only tests on magnets were ten lines of Fe, Co, Ni, NiO, Co₃Sn₂S₂, CuBi₂O₄ and VN (to which r²SCAN gives moments), of which divalent Cu's lay 1.5 eV below the measured one, and the others from 0.7 below to 0.4 above, while in ionic oxides without moments most lines were about 1 eV too high."}, "notes": ["A positive shift is a higher binding energy than the reference's. The initial-state part is from the level's depth in the ground state, and the screening part is positive where the hole is screened less well than in the reference. Satellites, vibrations and surfaces are left out.", "The level's depth is from the crystal's own cell, and the screening part from two runs of the supercell with the same settings, with the hole and without. There the hole's atom is a species of its own, and the others may have softer PAW files.", "The reference was calculated at its measured structure.", "The remaining notes are on the crystal's structure and ground state.", "Without a U, r²SCAN can turn an insulating oxide or halide with moments into a metal.", "r²SCAN can give a metal moments that are too large, or that the real one lacks, and can choose the wrong order."], "caution": "Some of these results are doubtful; see the notes after them.", "structure": {"cell": {"a": 3.89, "c": 12.692}, "sites": [["Sr", "4e", 0, 0, 0.3538], ["Ru", "2a", 0, 0, 0], ["O", "4c", 0, 0.5, 0], ["O", "4e", 0, 0, 0.1618]], "relaxed_in": "r²SCAN", "starting_structure": "a measured one from the Crystallography Open Database"}, "values": {"binding_energy_from_the_fermi_level_eV": 132.52, "binding_energy_shift_eV": -1.68, "initial_state_part_eV": -2.78, "screening_part_eV": 1.1, "counted_from": "the Fermi level", "reference_counted_from": "the Fermi level"}, "ground_state": {"method": "r²SCAN", "program": "our DFT code", "energy_above_hull_meV_per_atom": 0, "magnetic_order": "ferromagnetic", "kind_of_order_is_decided_in_this_method": false}, "notes_on_the_results": {"notes": ["The spins were started in the crystal's ferromagnetic order. The reference, strontium, is calculated with no moments allowed, so any shift includes what the moments themselves do.", "A magnetic oxide or halide that has no gap here may be a false metal, whose orbitals can rearrange throughout the supercell once the hole lowers the symmetry, and so make the hole too cheap. A cell of 28 atoms gives the same cost within 0.1 eV, which shows no sign of such a rearrangement. It doesn't tell whether the real crystal has a gap.", "The remaining notes are on the crystal's structure and ground state.", "The magnetic order is undecided, since the lowest states are too close to rank with confidence.", "The Ru ions lie on a symmetry axis and, by a rough count from the net moment, may have their d level partly filled, and no run started from a Jahn–Teller distortion that alternates from ion to ion. So r²SCAN could have missed a gap that needs such a distortion, or an order of the orbitals or charges.", "The ground state leaves out spin–orbit coupling, which is strong on Ru, and can change or remove the moments, and with them the order and any gap."]}, "run_times": {"this_property": ["VASP, r²SCAN ground state with its core levels, 2 runs: 19 s (1 atom, 16×16×16 k-mesh) and 1.9 min (7 atoms, 972 k-points, spin-polarised) on 16 vCPUs.", "VASP, r²SCAN ΔSCF core-level binding energy from a ground state and a core-hole run, 3 runs: from 8.1 min (28 atoms, 60 k-points, spin-polarised) to 44 min (56 atoms, 32 k-points, spin-polarised) on 16 vCPUs, summing to 65 min.", "Together these used 18 vCPU-hours.", "Its runs, timed or not, include those on its reference."]}}